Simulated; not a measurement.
{"formula": "Na3AlS3", "space_group": "P2_1/c", "property": "orbital make-up of the electronic states", "method": {"name": "r²SCAN, with Löwdin's projections of the states", "program": "our DFT code", "known_error": "In our tests on 61 crystals, our DFT code and VASP agreed within 0.05 eV on a centre and 1 point on a share nine times in ten, but another choice of orbitals often changes a share by 10 to 60% of itself, and typically moves a centre by 0.1 eV, or by 0.3 for an early metal's d and 0.7 for a metal's p."}, "notes": ["Our DFT code projects the states on free atoms' orbitals, made orthogonal by Löwdin's method, and our own script averages over energy, so counts and shares are approximate.", "A shell's centre is the mean energy of the middle 80% of its filled states, over all its element's atoms, and its marks are the means around their 10% and 90% points. Its count includes its share of the bonds, so a formally empty shell has one too.", "Energies are from the valence-band top, and states are counted down to −17 eV. A shell may have gaps between its marks, so its centre is a mean and needn't be a level. Weight in a distant band can pull a mark far out, and the centre too.", "The shares of the highest filled and the lowest empty state are means over any states that are degenerate with them. Those within 0.3 eV can differ, since a flatter band nearby can outweigh that state.", "The remaining notes are on the crystal's structure and ground state.", "The gap in r²SCAN is typically 20 to 30% too narrow, by our tests."], "caution": "Some of these results are doubtful; see the notes after them.", "structure": {"cell": {"a": 13.619, "b": 12.053, "c": 7.61, "beta": 98.96}, "sites": [["Na", "4e", 0.0133, 0.2481, 0.0014], ["Na", "4e", 0.1941, 0.5165, 0.5828], ["Na", "4e", 0.2403, 0.6937, 0.0375], ["Na", "4e", 0.2438, 0.1731, 0.4954], ["Na", "4e", 0.3662, 0.088, 0.8898], ["Na", "4e", 0.4742, 0.7363, 0.9207], ["Al", "4e", 0.0733, 0.5063, 0.1748], ["Al", "4e", 0.4347, 0.0216, 0.3197], ["S", "4e", 0.0974, 0.5041, 0.8817], ["S", "4e", 0.1228, 0.6664, 0.3003], ["S", "4e", 0.147, 0.1415, 0.8091], ["S", "4e", 0.371, 0.1848, 0.2376], ["S", "4e", 0.3877, 0.6097, 0.6202], ["S", "4e", 0.3957, 0.5323, 0.0898]], "relaxed_in": "r²SCAN", "starting_structure": "a measured one from the Crystallography Open Database"}, "values": {"filled_shells": {"Al 3p": {"electrons_per_atom": 1.7, "centre_eV": null, "lower_mark_eV": null, "upper_mark_eV": -1.6}, "S 3p": {"electrons_per_atom": 5.1, "centre_eV": -1.4, "lower_mark_eV": -3.5, "upper_mark_eV": -0.3}}, "shares_within_0.3_eV_of_the_valence_band_top_percent": {"S 3p": 97, "the rest": 2}, "shares_within_0.3_eV_of_the_conduction_band_bottom_percent": {"S 3p": 5, "Al 3p": 1, "the rest": 94}, "shares_of_the_highest_filled_state_percent": {"S 3p": 98, "the rest": 2}, "shares_of_the_lowest_empty_state_percent": {"S 3p": 1, "Al 3p": 1, "the rest": 98}}, "ground_state": {"method": "r²SCAN", "program": "our DFT code", "energy_above_hull_meV_per_atom": 0, "magnetic_order": "none"}, "notes_on_the_results": {"notes": ["Part of Al 3p lies far down, among the s bands, which pull its lower mark down to −11.7 eV, and can pull its centre too, which comes out at −5.76 eV, so neither is given as a value.", "The rest of the states lies in shells that aren't named, such as most elements' outer s, or in no orbital, as between the atoms. At the conduction-band bottom it is so large that the named shells are a poor description. Most metals' empty p shells aren't projected on, so their neighbours' counts and shares take in part of that weight."]}, "run_times": {"this_property": ["Our DFT code, r²SCAN single point with density of states (56 atoms, 36 k-points, 200-point k-mesh for the density of states): 2.3 min on 16 vCPUs (AMD EPYC)."]}}